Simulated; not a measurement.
{"material": "amorphous SiO₂/largely crystalline HfO₂ with an oxide layer of 75% Zr and 25% Lu", "family": "dipole layers between amorphous silica and largely crystalline hafnia", "design": {"dopant": "Zr", "codopant": "Lu", "share": 25}, "added_cations_1e14_per_cm2": {"Lu": 1.81, "Zr": 5.44}, "method": "Learned potentials made this structure. NEP89 quenched the two films, and PET-MAD relaxed them, and then, with every mass set to 25 u, melted the middle of the stack at 5000 K, held it at 3200 K for 4.5 ps, cooled it to 1400 K in 9 ps and then to 100 K, and relaxed it. r²SCAN at 500 eV (PAW, Γ point, dipole correction) then relaxed it for up to 12 steps, towards 0.12 eV/Å. Atoms tagged 0 stayed where the potentials put them, and those tagged 2 moved as one body. The undoped stacks' and crystalline oxides' values were calculated beforehand in the DFT code, with the same PAW files. A threshold shift is the vacuum step of a blank, which is the same stack with a layer of HfO₂, less this stack's.", "check_against_measurements": "This method missed its check: for six elements, differences between mean shifts were 0.32 V off, where 0.25 was allowed and predicting no change gives 0.44. That supports a large change's direction, and not its size. The other quantities are unchecked. No measured shift was compared for Lu. No measured shift was compared for Zr.", "limits": "There is no silicon channel, gate metal or fixed charge, and the layer was put at the interface by hand. The potentials have no explicit long-range electrostatics. PET-MAD's energies favour large dipoles more than r²SCAN's do, so it probably exaggerates differences between layers. The slab's free faces can set its gap. The melt's height is fixed by an assumed volume for each oxide, which the added thickness mostly repeats.", "note": "This is one small glass. Its step scatters from glass to glass by 0.6 to 1.2 V, depending on the layer, so only the mean of many is a prediction. A state's shares are as the DFT code divides it among the atoms, and another division would give other shares.", "zero_of_the_shifts": "The blank only adds HfO₂ to HfO₂, which should shift nothing, yet its vacuum step lies 0.26 ± 0.05 V from that of the stack with no layer, for an unknown cause. So the zero of these shifts is unsure by about that much, and those from the blank were mostly more negative than the measured ones. This layer's mean shift is negative from the blank and positive from the stack with no layer, so the calculation doesn't show which way it moves a threshold.", "threshold_shift_of_all_cells_V": {"mean": -0.093, "standard_error": 0.061, "cells": 127, "mean_from_the_stack_with_no_layer": 0.165}, "r2SCAN": {"vacuum_step_hafnia_less_silica_eV": -1.685, "slab_gap_eV": 3.978, "highest_filled_state_shares": {"O": 0.89, "Si": 0.04, "Hf": 0.0, "Zr": 0.0, "Lu": 0.07}, "lowest_empty_state_shares": {"O": 0.35, "Si": 0.0, "Hf": 0.31, "Zr": 0.33, "Lu": 0.0}, "threshold_shift_V": 0.937, "largest_force_left_eV_per_angstrom": 0.066, "dopants": {"Lu": {"effective_coordination_number": 5.83, "oxygen_bond_angstrom": 2.221, "share_of_its_oxygens_on_Si": 0.6, "share_of_its_oxygens_on_Hf": 0.3}, "Zr": {"effective_coordination_number": 5.13, "oxygen_bond_angstrom": 2.073, "share_of_its_oxygens_on_Si": 0.33, "share_of_its_oxygens_on_Hf": 0.7}}, "Si_O_Si_bridges": 41, "oxygens_on_one_Si": 14, "O_O_bonds": 0}, "structure_from_the_learned_potentials": {"cell_angstrom": [10.5, 10.5, 29.0], "elements": "O Si Si O Si Si O O O O O O O O Si Si O Si O O Si O Si O O O O O O O O O Si Si Si Si O Si O O O O O O O O O Si Si Si O O Si O Si Si Si O O Si O Si O O O O O O O O Si O O O O Hf O Hf Hf O O Hf O O Hf O O O O O O O O O Hf O O O O Hf Hf O Hf Hf Hf O O Hf O Hf O O Hf Hf Hf O Hf O Hf Hf O Hf O O O O O O O O O O O O Hf O O Hf O O Hf Hf O O Zr Zr O O O O O Lu O Zr O O O O Zr O Zr O Lu O Zr O O", "tags": "00111101010010011110101010000111100000111001111110000100010111100000100121211221211121122222111212121221122221222221121211111112212111122221121211111111111111111111111", "positions_angstrom": [[3.792, 8.636, 7.881], [7.759, 6.128, 6.148], [9.809, 1.051, 9.64], [4.51, 9.948, 12.506], [0.135, 8.648, 9.192], [1.481, 8.194, 11.977], [2.529, 9.743, 5.952], [3.952, 5.131, 10.04], [0.84, 8.974, 7.756], [9.698, 7.321, 9.242], [9.82, 1.981, 8.284], [0.315, 0.647, 6.264], [1.188, 8.504, 10.416], [5.934, 2.507, 5.858], [5.158, 8.145, 8.623], [4.722, 10.035, 10.923], [8.403, 3.343, 11.931], [3.142, 1.353, 9.273], [3.23, 4.255, 12.252], [5.305, 6.587, 8.24], [0.714, 1.746, 12.193], [7.894, 6.068, 7.759], [6.936, 5.801, 12.986], [7.062, 10.428, 5.812], [6.552, 3.026, 9.916], [6.581, 5.103, 5.7], [7.075, 1.338, 8.01], [5.059, 8.904, 5.575], [7.426, 7.683, 5.739], [5.026, 8.588, 10.174], [0.288, 7.432, 12.766], [5.976, 0.504, 10.502], [7.45, 4.05, 10.785], [0.003, 4.905, 6.287], [1.467, 10.311, 7.037], [2.9, 5.617, 6.081], [6.392, 8.9, 7.88], [5.436, 4.038, 6.166], [6.523, 4.862, 14.301], [1.288, 5.077, 10.645], [8.496, 1.275, 10.571], [0.161, 3.307, 6.134], [8.515, 2.015, 5.961], [6.418, 4.965, 11.634], [2.091, 1.482, 13.027], [0.604, 1.367, 10.602], [2.788, 2.809, 9.928], [8.44, 1.699, 12.151], [6.096, 1.575, 9.277], [7.073, 1.446, 6.392], [10.377, 5.223, 7.886], [4.625, 1.343, 8.59], [3.629, 8.592, 6.246], [8.6, 4.966, 9.997], [6.535, 8.962, 6.241], [9.963, 1.967, 6.664], [4.356, 5.309, 8.505], [6.095, 2.578, 18.161], [9.2, 5.596, 5.566], [7.189, 4.653, 15.766], [3.31, 0.189, 10.394], [2.661, 4.283, 10.673], [9.723, 9.969, 9.36], [1.372, 5.433, 5.613], [4.016, 4.548, 5.494], [2.956, 5.472, 7.707], [5.168, 4.098, 7.781], [2.117, 0.875, 8.111], [0.617, 3.318, 12.496], [3.246, 7.139, 5.674], [9.157, 5.873, 8.739], [7.236, 1.274, 13.096], [4.452, 7.196, 23.506], [1.107, 6.196, 19.666], [0.954, 10.01, 23.461], [6.344, 9.69, 19.207], [3.379, 3.645, 17.518], [0.954, 3.39, 21.971], [4.454, 8.642, 21.984], [7.746, 0.724, 16.527], [6.206, 4.805, 21.489], [9.844, 4.831, 19.394], [8.02, 8.749, 19.894], [0.877, 3.142, 15.918], [4.453, 3.389, 21.973], [6.103, 4.931, 16.991], [2.849, 8.895, 15.133], [6.206, 10.055, 21.499], [0.953, 4.756, 23.446], [7.951, 10.009, 23.46], [7.956, 4.757, 23.446], [2.704, 4.804, 21.49], [6.698, 8.576, 17.528], [9.6, 3.804, 17.68], [2.891, 9.939, 19.315], [7.951, 1.952, 23.502], [2.89, 1.303, 15.678], [7.951, 7.196, 23.504], [7.742, 0.707, 19.253], [6.203, 6.052, 23.076], [8.422, 7.776, 16.777], [4.452, 1.95, 23.504], [0.954, 8.644, 21.986], [1.05, 1.344, 16.733], [8.175, 2.206, 17.79], [2.704, 2.275, 21.689], [9.704, 7.529, 21.694], [7.953, 8.643, 21.985], [9.702, 10.056, 21.504], [4.026, 5.497, 16.655], [6.203, 7.529, 21.693], [2.703, 10.056, 21.502], [9.703, 6.05, 23.076], [9.702, 0.808, 23.085], [2.703, 6.051, 23.076], [0.987, 9.111, 19.751], [4.368, 8.953, 16.46], [0.953, 1.952, 23.5], [9.513, 10.121, 19.38], [6.203, 0.804, 23.083], [1.935, 5.722, 17.334], [0.918, 7.53, 18.153], [5.204, 2.459, 15.516], [4.548, 8.921, 19.916], [4.736, 0.007, 17.996], [4.396, 5.761, 18.753], [0.945, 3.605, 19.804], [9.702, 2.277, 21.69], [4.457, 10.008, 23.458], [9.781, 8.896, 17.824], [4.454, 4.755, 23.446], [7.786, 3.15, 15.87], [9.579, 6.389, 18.122], [0.348, 7.281, 16.086], [4.263, 1.917, 17.17], [9.704, 4.804, 21.488], [6.202, 2.276, 21.69], [7.952, 3.391, 21.971], [2.704, 7.53, 21.694], [10.037, 1.184, 18.175], [5.916, 4.326, 19.139], [2.703, 0.806, 23.084], [2.702, 8.596, 17.824], [0.953, 7.196, 23.505], [0.022, 5.09, 16.18], [3.994, 6.021, 12.987], [3.431, 5.151, 14.732], [2.404, 1.085, 18.287], [7.932, 3.887, 19.69], [0.509, 10.442, 15.501], [9.82, 1.146, 12.832], [10.288, 5.306, 12.253], [8.391, 5.775, 15.939], [0.223, 8.682, 14.624], [2.848, 7.336, 12.17], [0.548, 5.107, 14.305], [1.538, 9.512, 12.937], [4.829, 7.152, 16.048], [3.195, 10.442, 13.948], [5.743, 6.912, 13.042], [6.647, 1.231, 15.012], [5.149, 10.276, 15.154], [2.07, 3.48, 14.116], [8.783, 8.623, 15.067], [2.628, 4.735, 19.312], [4.318, 3.474, 19.933], [8.439, 6.119, 12.858]]}, "structure_after_r2SCAN": {"cell_angstrom": [10.5, 10.5, 29.0], "elements": "O Si Si O Si Si O O O O O O O O Si Si O Si O O Si O Si O O O O O O O O O Si Si Si Si O Si O O O O O O O O O Si Si Si O O Si O Si Si Si O O Si O Si O O O O O O O O Si O O O O Hf O Hf Hf O O Hf O O Hf O O O O O O O O O Hf O O O O Hf Hf O Hf Hf Hf O O Hf O Hf O O Hf Hf Hf O Hf O Hf Hf O Hf O O O O O O O O O O O O Hf O O Hf O O Hf Hf O O Zr Zr O O O O O Lu O Zr O O O O Zr O Zr O Lu O Zr O O", "tags": "00111101010010011110101010000111100000111001111110000100010111100000100121211221211121122222111212121221122221222221121211111112212111122221121211111111111111111111111", "positions_angstrom": [[3.792, 8.636, 7.881], [7.759, 6.128, 6.148], [9.818, 0.993, 9.587], [4.613, 9.924, 12.498], [0.134, 8.623, 9.177], [1.584, 8.045, 11.881], [2.529, 9.743, 5.952], [3.971, 5.1, 10.041], [0.84, 8.974, 7.756], [9.692, 7.305, 9.26], [9.82, 1.981, 8.284], [0.315, 0.647, 6.264], [1.227, 8.458, 10.36], [5.934, 2.507, 5.858], [5.158, 8.145, 8.623], [4.769, 10.013, 10.911], [8.422, 3.321, 11.922], [3.149, 1.315, 9.267], [3.277, 4.094, 12.158], [5.305, 6.587, 8.24], [0.768, 1.6, 12.096], [7.894, 6.068, 7.759], [7.002, 5.775, 12.974], [7.062, 10.428, 5.812], [6.54, 3.012, 9.928], [6.581, 5.103, 5.7], [7.075, 1.338, 8.01], [5.059, 8.904, 5.575], [7.426, 7.683, 5.739], [5.047, 8.562, 10.177], [0.415, 7.247, 12.676], [6.013, 0.476, 10.468], [7.456, 4.031, 10.774], [0.003, 4.905, 6.287], [1.467, 10.311, 7.037], [2.9, 5.617, 6.081], [6.392, 8.9, 7.88], [5.436, 4.038, 6.166], [6.644, 4.743, 14.223], [1.326, 5.068, 10.589], [8.529, 1.288, 10.512], [0.161, 3.307, 6.134], [8.515, 2.015, 5.961], [6.424, 4.956, 11.623], [2.133, 1.304, 12.922], [0.649, 1.198, 10.521], [2.759, 2.775, 9.863], [8.488, 1.665, 12.089], [6.095, 1.567, 9.269], [7.073, 1.446, 6.392], [10.377, 5.223, 7.886], [4.625, 1.343, 8.59], [3.629, 8.592, 6.246], [8.603, 4.934, 9.978], [6.535, 8.962, 6.241], [9.963, 1.967, 6.664], [4.356, 5.309, 8.505], [6.247, 2.307, 18.003], [9.2, 5.596, 5.566], [7.34, 4.44, 15.652], [3.35, 0.162, 10.394], [2.668, 4.22, 10.62], [9.673, 9.913, 9.322], [1.372, 5.433, 5.613], [4.016, 4.548, 5.494], [2.956, 5.472, 7.707], [5.168, 4.098, 7.781], [2.117, 0.875, 8.111], [0.717, 3.178, 12.333], [3.246, 7.139, 5.674], [9.157, 5.873, 8.739], [7.263, 1.186, 12.966], [4.618, 6.877, 23.331], [1.268, 5.906, 19.512], [1.12, 9.692, 23.286], [6.502, 9.428, 19.07], [3.541, 3.365, 17.371], [1.12, 3.072, 21.796], [4.62, 8.323, 21.809], [7.878, 0.505, 16.366], [6.372, 4.487, 21.315], [10.01, 4.553, 19.238], [8.181, 8.46, 19.72], [0.98, 2.948, 15.778], [4.619, 3.071, 21.798], [6.288, 4.695, 16.899], [3.039, 8.682, 15.039], [6.372, 9.737, 21.325], [1.119, 4.437, 23.271], [8.118, 9.691, 23.286], [8.122, 4.438, 23.271], [2.87, 4.486, 21.315], [6.828, 8.338, 17.368], [9.738, 3.552, 17.533], [3.072, 9.659, 19.148], [8.117, 1.633, 23.327], [2.991, 1.245, 15.474], [8.117, 6.878, 23.33], [7.902, 0.433, 19.102], [6.369, 5.733, 22.901], [8.566, 7.536, 16.661], [4.618, 1.631, 23.329], [1.12, 8.325, 21.812], [1.181, 1.156, 16.596], [8.318, 1.948, 17.648], [2.87, 1.957, 21.514], [9.87, 7.21, 21.52], [8.12, 8.324, 21.81], [9.868, 9.737, 21.33], [4.191, 5.214, 16.486], [6.369, 7.21, 21.518], [2.869, 9.738, 21.327], [9.869, 5.732, 22.901], [9.868, 0.49, 22.91], [2.869, 5.733, 22.901], [1.15, 8.824, 19.583], [4.545, 8.692, 16.35], [1.12, 1.634, 23.326], [9.675, 9.851, 19.216], [6.369, 0.486, 22.908], [2.11, 5.454, 17.179], [1.089, 7.26, 18.015], [5.343, 2.37, 15.388], [4.712, 8.611, 19.754], [4.874, -0.238, 17.92], [4.541, 5.471, 18.617], [1.103, 3.306, 19.634], [9.869, 1.958, 21.516], [4.624, 9.689, 23.283], [9.941, 8.644, 17.669], [4.621, 4.437, 23.272], [7.94, 2.937, 15.706], [9.743, 6.137, 17.993], [0.512, 7.048, 15.964], [4.419, 1.648, 16.988], [9.87, 4.486, 21.314], [6.368, 1.958, 21.515], [8.118, 3.072, 21.797], [2.87, 7.212, 21.519], [10.182, 0.932, 18.03], [6.068, 4.044, 18.995], [2.869, 0.488, 22.909], [2.891, 8.304, 17.688], [1.12, 6.878, 23.33], [0.157, 4.86, 16.051], [4.123, 5.87, 12.818], [3.56, 4.98, 14.565], [2.553, 0.781, 18.073], [8.098, 3.579, 19.541], [0.718, 10.215, 15.382], [9.854, 1.078, 12.763], [10.318, 5.151, 12.17], [8.549, 5.548, 15.82], [0.352, 8.449, 14.519], [2.967, 7.209, 12.034], [0.636, 4.917, 14.177], [1.636, 9.329, 12.882], [4.984, 6.885, 15.95], [3.247, 10.301, 13.912], [5.812, 6.865, 13.084], [6.755, 1.099, 14.886], [5.219, 10.21, 15.184], [2.191, 3.301, 13.982], [8.923, 8.398, 14.967], [2.793, 4.447, 19.14], [4.474, 3.167, 19.764], [8.512, 6.09, 12.785]]}, "run_times": ["melt and quench of 2 cells with the learned potential PET-MAD, 64 runs (167 atoms): 2,313 to 8,141 s each on 4 vCPUs (AMD EPYC, Intel Xeon).", "r²SCAN relaxation, 128 runs (167 atoms): 123 to 738 s each on 16 vCPUs (AMD EPYC, Intel Xeon).", "HSE06 single point, 4 runs (167 atoms): 659 to 696 s each on 16 vCPUs (AMD EPYC)."]}